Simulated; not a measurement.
{"formula": "K2NaI3", "space_group": "Immm", "property": "refractive index and optical absorption", "method": {"name": "r²SCAN+rVV10 by independent particles, moved to HSE06's gap, without excitons, local fields, phonons or spin–orbit coupling", "program": "dft", "known_error": "In our tests on 54 crystals with direct gaps over 1.2 eV, it missed the refractive index measured below the gap by 3% on average, while Abbe numbers were about a quarter too high, and absorption near the edge was often only half the measured."}, "notes": ["The onsets rest on HSE06's gap, which is too narrow in such halides, and leave out excitons, which lower a real edge and so take back part of that error. In our tests on five, that gap lay from 1.5 eV under the measured edge of absorption to 0.3 above it.", "The remaining notes are on the crystal's structure and ground state.", "The gap of a halide in r²SCAN+rVV10 is typically 25 to 35% too narrow, by our tests.", "With spin–orbit coupling a gap in r²SCAN+rVV10 is usually too narrow, so it needn't be nearer the real one than the gap without."], "caution": "Some of these results are doubtful; see the notes after them.", "structure": {"cell": {"a": 4.772, "b": 6.858, "c": 14.501}, "sites": [["K", "4i", 0, 0, 0.3295], ["Na", "2a", 0, 0, 0], ["I", "2d", 0.5, 0, 0.5], ["I", "4j", 0.5, 0, 0.1524]], "relaxed_in": "r²SCAN+rVV10", "starting_structure": "a calculated one from the Alexandria database"}, "values": {"refractive_index_at_long_wavelengths": 1.76, "electronic_permittivity": 3.11, "refractive_index_at_589_nm": 1.8, "refractive_index_at_589_nm_by_polarisation": {"along a": 1.8, "along b": 1.8, "along c": 1.81}, "birefringence_at_long_wavelengths": 0.002, "birefringence_at_589_nm": 0.003, "abbe_number": 26, "onset_of_direct_absorption_at_1_per_μm_eV": 4.84, "onset_above_band_gap_eV": 0.05, "onset_of_direct_absorption_at_10_per_μm_eV": 5.7, "direct_absorption_at_589_nm_per_μm": 0, "efficiency_of_an_ideal_solar_cell_0.5_μm_thick_by_direct_absorption_percent": 0.0}, "ground_state": {"method": "r²SCAN+rVV10", "program": "dft", "energy_above_hull_meV_per_atom": 14, "magnetic_order": "none"}, "notes_on_the_results": {"notes": ["Every transition is moved up by 0.42 eV, which makes the least direct gap 4.80 eV, as in HSE06. That is also its band gap.", "The transition across r²SCAN+rVV10's least direct gap, at Γ, is allowed: its Kane energy 2|p|²/m is 5.39 eV, as a mean over polarisations (7.1 along a, 9.1 along b and 0.00 along c). That is summed over the 2 transitions within about 0.03 eV of the lowest. Another strong transition lies only 0.07 eV higher, and isn't counted.", "The polarisations' onsets lie close together: their spread, from where one reaches 1 per μm to where all do, is 0.06 eV.", "Up to 12 eV, the mean ε₂, smoothed by 0.1 eV, has peaks of 6.9 at 6.7 eV and 5.6 at 8.9 eV.", "Spin–orbit coupling, which is left out, narrows the least direct gap by 0.34 eV, and may move the onsets by as much."]}, "run_times": {"this_property": ["HSE06 single point with band energies (6 atoms, 32 k-points, bands at 3 k-points): 7 s on 16 vCPUs (AMD EPYC).", "r²SCAN+rVV10 single point with independent-particle optics (6 atoms, 64 k-points, 32-point k-mesh for the optics, 80 bands, k·p interpolation between the k-points): 18 s on 4 vCPUs (AMD EPYC).", "r²SCAN+rVV10 single point with independent-particle optics (6 atoms, 64 k-points, 1 k-point for the optics, 19 empty bands): 17 s on 4 vCPUs (Intel Xeon).", "Together these used 4.2 vCPU-minutes."]}}